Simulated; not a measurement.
{"formula": "Ba5In4Te4S7", "space_group": "Imm2", "property": "the gap in a hybrid made for molecules, with unscreened exchange at long range", "method": {"name": "a long-range corrected hybrid, starting from the crystal as relaxed in r²SCAN+rVV10", "program": "dft", "settings": {"hybrid": "CAM-B3LYP"}, "run_in": "CAM-B3LYP", "as_run": ["The DFT code calculated the crystal as relaxed in r²SCAN+rVV10, with no atom moved, in CAM-B3LYP, which has 19% exact exchange at short range and 65% at long range, with parameters fitted to molecules."], "in_general": "CAM-B3LYP (Yanai et al., 2004) and LC-ωPBE (Vydrov and Scuseria, 2006) lack a crystal's screening. Spin–orbit coupling and zero-point motion are left out. Allowing for those, in our tests CAM-B3LYP's gaps were 1 to 3 eV too wide in semiconductors and main-group oxides, and LC-ωPBE's 4 to 5, reaching 5 and 7 with partly filled d shells. CAM-B3LYP was within about 1 eV in alkali halides and alkaline-earth fluorides. The DFT code gives the levels and the moments. Our own scripts find the band edges, taking levels between the k-mesh's points from a like hybrid of shorter range.", "caveats": ["Spin–orbit coupling, which is left out, may narrow this gap. In our tests on 257 tellurides, pooled over methods from PBE and r²SCAN to hybrids and G₀W₀, it took 0.2 eV off the gap in the median, and up to 0.6."]}, "notes": ["The DFT code calculated the crystal as relaxed in r²SCAN+rVV10, with no atom moved, in CAM-B3LYP, which has 19% exact exchange at short range and 65% at long range, with parameters fitted to molecules."], "values": {"band_gap_by_CAM-B3LYP_in_eV": 4.59}, "structure": {"cell": {"a": 4.391, "b": 39.104, "c": 7.361}, "sites": [["Ba", "2a", 0, 0, 0], ["Ba", "4d", 0, 0.1134, 0.1506], ["Ba", "4d", 0, 0.1846, 0.6505], ["In", "4d", 0, 0.302, 0.6298], ["In", "4d", 0, 0.4458, 0.0092], ["Te", "4d", 0, 0.0893, 0.6524], ["Te", "4d", 0, 0.2407, 0.0633], ["S", "2b", 0, 0.5, 0.1831], ["S", "4d", 0, 0.3418, 0.8835], ["S", "4d", 0, 0.3474, 0.3977], ["S", "4d", 0, 0.4476, 0.6744]], "relaxed_in": "r²SCAN+rVV10", "starting_structure": "a measured one from the Crystallography Open Database"}, "notes_on_the_results": {"notes": ["Band gap (CAM-B3LYP): 4.59 eV, direct, at Γ. The valence bands are as high at the zone-boundary point k = (0, 1, 0), to within 0.01 eV. Spin–orbit coupling, which is left out, may narrow this gap. In our tests on 257 tellurides, pooled over methods from PBE and r²SCAN to hybrids and G₀W₀, it took 0.2 eV off the gap in the median, and up to 0.6. r²SCAN+rVV10's own gap is 1.66 eV, and direct. Here k is in the reciprocal axes of the conventional cell."]}, "run_times": {"this_calculation": ["CAM-B3LYP single point (20 atoms, 36 k-points): 4.0 min on 32 vCPUs (AMD EPYC).", "The DFT code, double-range-separated hybrid single point with band energies (20 atoms, 36 k-points, bands at 3 k-points): 8.5 min on 32 vCPUs (Intel Xeon).", "Together these used 6.7 vCPU-hours."]}}